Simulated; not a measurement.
{"formula": "AgMnTe2", "space_group": "P2_1/m", "property": "magnetocrystalline anisotropy and orbital moments", "method": {"name": "r²SCAN with spin–orbit coupling, in the projected form, by second variation, summed by tetrahedra", "program": "dft", "known_error": "On 20 ferromagnetic metals in our tests, given their measured structures and orders, it had the measured easy direction for 16 and the anisotropy constant within a factor of two for 10, but another order can reverse its sign. r²SCAN has no unique form for spins that can tilt. On 60 random magnets with small cells, in the DFT code but with smearing, older PAW data and coarser k-meshes, the spin–orbit part in its multicollinear form, which we trust less, differed from the projected form's by a median of 21%, and had the other sign for 6. In the projected form, second variation came within 10% of self-consistent runs for 56 of the 58 of those that had both."}, "notes": ["The anisotropy field is 2K/M, the magnetic hardness is √(K/μ₀M²), and the bound on the energy product is for a coercivity as large as that field.", "The anisotropy is for 0 K, and includes the dipolar energy. We haven't tested the orbital moments against measurements.", "An element's sites are numbered as they come in the structure.", "The remaining notes are on the crystal's structure and ground state.", "r²SCAN+rVV10 can give a metal moments that are too large, or that the real one lacks, and can choose the wrong order."], "caution": "The crystal's structure or ground state is in some doubt; see the notes after the results.", "values": {"anisotropy_constant_MJ_per_m3": 2.29, "anisotropy_energy_meV_per_magnetic_atom": 1.5, "easy_axis": "[1 0 0.71]", "hard_axis": "b", "direction_is_clear_of_the_k_point_error": true, "anisotropy_field_T": 13, "magnetic_hardness_parameter": 3.78, "bound_on_the_energy_product_kJ_per_m3": 40, "spin_magnetisation_T": 0.45, "orbital_moments_μB": {"spins along [1 0 0.71]": {"Ag": 0.001, "Mn": 0.048, "Te1": 0.067, "Te2": 0.032}, "spins along [−0.62 0 1]": {"Ag": -0.003, "Mn": 0.036, "Te1": 0.045, "Te2": 0.043}}}, "structure": {"cell": {"a": 7.028, "b": 4.182, "c": 7.347, "beta": 105.38}, "sites": [["Ag", "2e", 0.1364, 0.25, 0.0832], ["Mn", "2e", 0.2822, 0.25, 0.5044], ["Te", "2e", 0.5344, 0.25, 0.2653], ["Te", "2e", 0.9814, 0.25, 0.6966]], "relaxed_in": "r²SCAN+rVV10", "starting_structure": "a calculated one from the Alexandria database"}, "ground_state": {"method": "r²SCAN+rVV10", "program": "dft", "energy_above_hull_meV_per_atom": 49, "magnetic_order": "ferromagnetic", "kind_of_order_is_decided_in_this_method": false}, "notes_on_the_results": {"notes": ["Spin–orbit coupling is added to the collinear state by second variation. In r²SCAN the spin moments within atomic spheres are Mn 4.14, Te1 −0.12, Te2 −0.09 μB.", "The easiest direction is [1 0 0.71]. Spins along [−0.62 0 1] cost 1.49 meV per magnetic atom more, and along b, the hardest, 1.99. The barrier between the first two is K = 2.29 MJ/m³, to within about 0.15 from the k-points and how they are summed.", "In meV per magnetic atom, the energy along [−0.62 0 1] less that along [1 0 0.71] is made of +1.30 from spin–orbit coupling in second variation with smearing, +0.18 from removing the smearing and +0.01 from the dipolar fields between the atoms (without a sample's shape). Half the change in each element's spin–orbit energy is Ag +0.14, Mn −0.02, Te +1.08. That splits what two elements cause together equally between them, and would add up to the first part if second order were exact.", "Orbital moments are means over a site's atoms, projected on orthogonalised (Löwdin) atomic orbitals, in second variation, and positive where parallel to the atom's spin.", "The dipolar part is summed over the spin density of the run without spin–orbit coupling. It leaves out each atom's field on itself, taking an atom to be all the points that lie nearest to it.", "In its projected form, r²SCAN sees the spin density only along the direction that is being tested, so a tilt of the spins away from that direction has no exchange field.", "The finest k-mesh has 4,860 points. The directions' energies are summed on it by tetrahedra, which have no smearing but converge more slowly with the k-mesh. The density, the spin and orbital moments and the elements' shares have a Gaussian smearing of 0.1 eV. The PAW data and the cutoff, of 528 eV, are the defaults of the DFT code.", "The remaining notes are on the crystal's structure and ground state.", "The magnetic order is undecided, since the lowest states are too close to rank with confidence."]}, "run_times": {"this_property": ["r²SCAN single point (8 atoms, 180 k-points, spin-polarised): 68 s on 8 vCPUs (Intel Xeon).", "NumPy and SciPy, dipolar sum over the spin density: 4 s on 8 vCPUs (Intel Xeon).", "r²SCAN single point with force-theorem magnetic anisotropy, continued from the converged state, 2 runs (8 atoms, 180 k-points, spin-polarised): 4.5 min (1,440-point k-mesh for the non-self-consistent bands) and 8.2 min (4,860-point k-mesh for the non-self-consistent bands) on 8 vCPUs (Intel Xeon).", "Together these used 1.8 vCPU-hours."]}}